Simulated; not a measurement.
{"material": "amorphous P₂Zr₂O₉ on GaN", "family": "amorphous insulators on GaN and silicon carbide", "design": {"channel": "GaN", "host": "Zr", "guest": "P", "share": 0.5, "nitrogen": 0}, "what": "one periodic stack of amorphous P₂Zr₂O₉ and GaN(0001), with two interfaces", "formula": "Ga120Zr16H18N120O81P16", "method": "Quenched from the melt with the learned potential PET-MAD, and partly relaxed in r²SCAN with the channel's inner planes held. The barriers use this stack's line-up, HSE06 edges for the channel, and dielectric-dependent PBE0 edges for the vibrating glass. The channel is two mirrored halves, whose backs are capped with hydrogen and face each other across a gap.", "check_against_measurements": {"summary": "Barriers for holes were compared with 18 photoemission values from three groups, mostly of simple oxides on GaN. A change of insulator within one group's values was 0.63 eV off, against 1.03 eV for predicting no change, but among the metal oxides alone it was hardly better than predicting no change. Barriers for electrons failed the same check (1.6 eV off, no better than no change), and oxynitrides, the interface's own dipole and the other properties are unchecked.", "properties": {"barrier for holes": {"bar": "missed, with an error in a change of 0.63 eV, where 0.5 was allowed and predicting no change gives 1.03", "least_change_taken_as_resolved": "0.65 eV"}}, "failed": {"barrier for electrons": "an error in a change of 1.63 eV, against a bar of 0.50 and 1.60 for predicting no change"}}, "known_limit": "Against 12 measured cases on GaN and SiC, ten of this method's conduction edges were within about 0.8 eV, as often high as low. MgO's was about 3 eV too low, and that of an oxide of Al and Ti 1.5 eV too high. So a change in the barrier for electrons between insulators was no better than predicting none.", "caveats": ["By our own rule, a cell is partly crystallised if its cations' strongest Bragg peak is over half a perfect crystal's. Glassy ones have 0.15 to 0.4 of it, and some lie between.", "The hybrid's gaps of these glasses can miss those of real films by about 2 eV either way. Silica's is 9.9 eV against a measured 8.9 (Afanas'ev and Stesmans, 2000), and MgO's barriers on GaN are 2.3 eV for holes and 0.1 for electrons, against a measured 1.2 and 2.8 (Supardan and colleagues, 2019)."], "against_photoemission": "This very pair wasn't compared. In the check's ZrO₂ on GaN, the insulator's conduction edge over the channel's valence edge is 0.32 eV below one group's measured value, and the barrier for holes is 0.75 eV above one group's measured value. This design may miss by another amount.", "quench_ps": 13.8, "partly_crystallised": false, "strongest_bragg_peak_of_the_cations": 0.221, "barriers_ev": {"electrons": 2.613, "holes": 1.848}, "r2scan_gap_at_one_k_point_ev": 1.843, "largest_force_left_ev_angstrom": 0.129, "structure_from_learned_potential": {"lattice_angstrom": [[9.567, 5.524, 0.0], [-9.567, 5.524, 0.0], [0.0, 0.0, 44.803]], "sites_fractional": [["Ga", 0.0009, 0.4991, 0.623], ["Ga", 0.1678, 0.8276, 0.6267], ["Ga", 0.9932, 0.9924, 0.6273], ["Ga", 0.1673, 0.3347, 0.6267], ["Ga", 0.3402, 0.675, 0.6293], ["Ga", 0.3355, 0.1694, 0.6256], ["Ga", 0.5039, 0.5064, 0.6257], ["Ga", 0.6625, 0.8279, 0.6242], ["Ga", 0.5021, 0.0029, 0.6256], ["Ga", 0.6622, 0.3337, 0.6248], ["Ga", 0.8359, 0.6652, 0.6242], ["Ga", 0.8281, 0.1628, 0.6263], ["N", 0.17, 0.6652, 0.6114], ["N", 0.3308, 0.998, 0.6133], ["N", 0.162, 0.1622, 0.6138], ["N", 0.3337, 0.5035, 0.6133], ["N", 0.5006, 0.8385, 0.6107], ["N", 0.4975, 0.3347, 0.61], ["N", 0.6734, 0.6641, 0.61], ["N", 0.8313, 0.9974, 0.6122], ["N", 0.6678, 0.1708, 0.611], ["N", 0.8317, 0.4985, 0.6111], ["N", 0.0028, 0.8319, 0.6122], ["N", 0.997, 0.3289, 0.6123], ["Ga", 0.1685, 0.6672, 0.5683], ["Ga", 0.3331, 0.9996, 0.5688], ["Ga", 0.166, 0.166, 0.5691], ["Ga", 0.3336, 0.5013, 0.5692], ["Ga", 0.4993, 0.8336, 0.5681], ["Ga", 0.4998, 0.3338, 0.5676], ["Ga", 0.6672, 0.6657, 0.5673], ["Ga", 0.833, 0.9996, 0.5685], ["Ga", 0.6669, 0.1672, 0.568], ["Ga", 0.8324, 0.4997, 0.5676], ["Ga", 0.0007, 0.8334, 0.5683], ["Ga", 0.9994, 0.3321, 0.5684], ["N", 0.0, 0.5, 0.554], ["N", 0.1667, 0.8333, 0.554], ["N", 0.0, 0.0, 0.554], ["N", 0.1667, 0.3333, 0.554], ["N", 0.3333, 0.6667, 0.554], ["N", 0.3333, 0.1667, 0.554], ["N", 0.5, 0.5, 0.554], ["N", 0.6667, 0.8333, 0.554], ["N", 0.5, 0.0, 0.554], ["N", 0.6667, 0.3333, 0.554], ["N", 0.8333, 0.6667, 0.554], ["N", 0.8333, 0.1667, 0.554], ["Ga", 0.0, 0.5, 0.5103], ["Ga", 0.1667, 0.8333, 0.5103], ["Ga", 0.0, 0.0, 0.5103], ["Ga", 0.1667, 0.3333, 0.5103], ["Ga", 0.3333, 0.6667, 0.5103], ["Ga", 0.3333, 0.1667, 0.5103], ["Ga", 0.5, 0.5, 0.5103], ["Ga", 0.6667, 0.8333, 0.5103], ["Ga", 0.5, 0.0, 0.5103], ["Ga", 0.6667, 0.3333, 0.5103], ["Ga", 0.8333, 0.6667, 0.5103], ["Ga", 0.8333, 0.1667, 0.5103], ["N", 0.1667, 0.6667, 0.496], ["N", 0.3333, 1.0, 0.496], ["N", 0.1667, 0.1667, 0.496], ["N", 0.3333, 0.5, 0.496], ["N", 0.5, 0.8333, 0.496], ["N", 0.5, 0.3333, 0.496], ["N", 0.6667, 0.6667, 0.496], ["N", 0.8333, 1.0, 0.496], ["N", 0.6667, 0.1667, 0.496], ["N", 0.8333, 0.5, 0.496], ["N", 0.0, 0.8333, 0.496], ["N", 1.0, 0.3333, 0.496], ["Ga", 0.1667, 0.6667, 0.4523], ["Ga", 0.3333, 1.0, 0.4523], ["Ga", 0.1667, 0.1667, 0.4523], ["Ga", 0.3333, 0.5, 0.4523], ["Ga", 0.5, 0.8333, 0.4523], ["Ga", 0.5, 0.3333, 0.4523], ["Ga", 0.6667, 0.6667, 0.4523], ["Ga", 0.8333, 1.0, 0.4523], ["Ga", 0.6667, 0.1667, 0.4523], ["Ga", 0.8333, 0.5, 0.4523], ["Ga", 0.0, 0.8333, 0.4523], ["Ga", 1.0, 0.3333, 0.4523], ["N", 0.0, 0.5, 0.4381], ["N", 0.1667, 0.8333, 0.4381], ["N", 0.0, 0.0, 0.4381], ["N", 0.1667, 0.3333, 0.4381], ["N", 0.3333, 0.6667, 0.4381], ["N", 0.3333, 0.1667, 0.4381], ["N", 0.5, 0.5, 0.4381], ["N", 0.6667, 0.8333, 0.4381], ["N", 0.5, 0.0, 0.4381], ["N", 0.6667, 0.3333, 0.4381], ["N", 0.8333, 0.6667, 0.4381], ["N", 0.8333, 0.1667, 0.4381], ["Ga", 0.0, 0.5, 0.3944], ["Ga", 0.1667, 0.8333, 0.3944], ["Ga", 0.0, 0.0, 0.3944], ["Ga", 0.1667, 0.3333, 0.3944], ["Ga", 0.3333, 0.6667, 0.3944], ["Ga", 0.3333, 0.1667, 0.3944], ["Ga", 0.5, 0.5, 0.3944], ["Ga", 0.6667, 0.8333, 0.3944], ["Ga", 0.5, 0.0, 0.3944], ["Ga", 0.6667, 0.3333, 0.3944], ["Ga", 0.8333, 0.6667, 0.3944], ["Ga", 0.8333, 0.1667, 0.3944], ["N", 0.1667, 0.6667, 0.3801], ["N", 0.3333, 1.0, 0.3801], ["N", 0.1667, 0.1667, 0.3801], ["N", 0.3333, 0.5, 0.3801], ["N", 0.5, 0.8333, 0.3801], ["N", 0.5, 0.3333, 0.3801], ["N", 0.6667, 0.6667, 0.3801], ["N", 0.8333, 1.0, 0.3801], ["N", 0.6667, 0.1667, 0.3801], ["N", 0.8333, 0.5, 0.3801], ["N", 0.0, 0.8333, 0.3801], ["N", 1.0, 0.3333, 0.3801], ["H", 0.3333, 1.0, 0.3573], ["H", 0.1667, 0.1667, 0.3573], ["H", 0.3333, 0.5, 0.3573], ["H", 0.5, 0.8333, 0.3573], ["H", 0.6667, 0.6667, 0.3573], ["H", 0.6667, 0.1667, 0.3573], ["H", 0.8333, 0.5, 0.3573], ["H", 0.0, 0.8333, 0.3573], ["H", 1.0, 0.3333, 0.3573], ["Ga", 0.0021, 0.4996, 0.0015], ["Ga", 0.1723, 0.8409, 0.0023], ["Ga", 0.0054, 0.0005, 0.9984], ["Ga", 0.171, 0.3402, 0.9987], ["Ga", 0.3327, 0.6765, 0.0014], ["Ga", 0.3456, 0.1795, 0.9978], ["Ga", 0.507, 0.5055, 0.0008], ["Ga", 0.6644, 0.8324, 0.0038], ["Ga", 0.5086, 0.0121, 0.0005], ["Ga", 0.6764, 0.3442, 0.9995], ["Ga", 0.8407, 0.6703, 0.004], ["Ga", 0.8378, 0.1683, 0.9992], ["N", 0.1664, 0.6708, 0.0156], ["N", 0.3408, 0.0108, 0.0141], ["N", 0.1711, 0.1709, 0.0115], ["N", 0.3399, 0.5096, 0.0132], ["N", 0.5005, 0.8402, 0.0149], ["N", 0.5087, 0.3423, 0.0151], ["N", 0.6711, 0.6699, 0.0157], ["N", 0.8374, 0.9986, 0.0137], ["N", 0.6762, 0.1763, 0.0143], ["N", 0.8396, 0.5029, 0.0166], ["N", 0.0082, 0.8426, 0.0156], ["N", 0.0033, 0.3321, 0.0147], ["Ga", 0.1659, 0.6667, 0.0587], ["Ga", 0.335, 0.0025, 0.0577], ["Ga", 0.1676, 0.1671, 0.0566], ["Ga", 0.3341, 0.501, 0.0575], ["Ga", 0.4994, 0.8344, 0.0586], ["Ga", 0.5015, 0.3342, 0.058], ["Ga", 0.6668, 0.6662, 0.0589], ["Ga", 0.8351, 0.0006, 0.0578], ["Ga", 0.6687, 0.1688, 0.0576], ["Ga", 0.8336, 0.4991, 0.0589], ["Ga", 0.0015, 0.8354, 0.0587], ["Ga", 0.0002, 0.3327, 0.0578], ["N", 0.0, 0.5, 0.0723], ["N", 0.1667, 0.8333, 0.0723], ["N", 0.0, 0.0, 0.0723], ["N", 0.1667, 0.3333, 0.0723], ["N", 0.3333, 0.6667, 0.0723], ["N", 0.3333, 0.1667, 0.0723], ["N", 0.5, 0.5, 0.0723], ["N", 0.6667, 0.8333, 0.0723], ["N", 0.5, 0.0, 0.0723], ["N", 0.6667, 0.3333, 0.0723], ["N", 0.8333, 0.6667, 0.0723], ["N", 0.8333, 0.1667, 0.0723], ["Ga", 0.0, 0.5, 0.1159], ["Ga", 0.1667, 0.8333, 0.1159], ["Ga", 0.0, 0.0, 0.1159], ["Ga", 0.1667, 0.3333, 0.1159], ["Ga", 0.3333, 0.6667, 0.1159], ["Ga", 0.3333, 0.1667, 0.1159], ["Ga", 0.5, 0.5, 0.1159], ["Ga", 0.6667, 0.8333, 0.1159], ["Ga", 0.5, 0.0, 0.1159], ["Ga", 0.6667, 0.3333, 0.1159], ["Ga", 0.8333, 0.6667, 0.1159], ["Ga", 0.8333, 0.1667, 0.1159], ["N", 0.1667, 0.6667, 0.1302], ["N", 0.3333, 1.0, 0.1302], ["N", 0.1667, 0.1667, 0.1302], ["N", 0.3333, 0.5, 0.1302], ["N", 0.5, 0.8333, 0.1302], ["N", 0.5, 0.3333, 0.1302], ["N", 0.6667, 0.6667, 0.1302], ["N", 0.8333, 1.0, 0.1302], ["N", 0.6667, 0.1667, 0.1302], ["N", 0.8333, 0.5, 0.1302], ["N", 0.0, 0.8333, 0.1302], ["N", 1.0, 0.3333, 0.1302], ["Ga", 0.1667, 0.6667, 0.1739], ["Ga", 0.3333, 1.0, 0.1739], ["Ga", 0.1667, 0.1667, 0.1739], ["Ga", 0.3333, 0.5, 0.1739], ["Ga", 0.5, 0.8333, 0.1739], ["Ga", 0.5, 0.3333, 0.1739], ["Ga", 0.6667, 0.6667, 0.1739], ["Ga", 0.8333, 1.0, 0.1739], ["Ga", 0.6667, 0.1667, 0.1739], ["Ga", 0.8333, 0.5, 0.1739], ["Ga", 0.0, 0.8333, 0.1739], ["Ga", 1.0, 0.3333, 0.1739], ["N", 0.0, 0.5, 0.1882], ["N", 0.1667, 0.8333, 0.1882], ["N", 0.0, 0.0, 0.1882], ["N", 0.1667, 0.3333, 0.1882], ["N", 0.3333, 0.6667, 0.1882], ["N", 0.3333, 0.1667, 0.1882], ["N", 0.5, 0.5, 0.1882], ["N", 0.6667, 0.8333, 0.1882], ["N", 0.5, 0.0, 0.1882], ["N", 0.6667, 0.3333, 0.1882], ["N", 0.8333, 0.6667, 0.1882], ["N", 0.8333, 0.1667, 0.1882], ["Ga", 0.0, 0.5, 0.2319], ["Ga", 0.1667, 0.8333, 0.2319], ["Ga", 0.0, 0.0, 0.2319], ["Ga", 0.1667, 0.3333, 0.2319], ["Ga", 0.3333, 0.6667, 0.2319], ["Ga", 0.3333, 0.1667, 0.2319], ["Ga", 0.5, 0.5, 0.2319], ["Ga", 0.6667, 0.8333, 0.2319], ["Ga", 0.5, 0.0, 0.2319], ["Ga", 0.6667, 0.3333, 0.2319], ["Ga", 0.8333, 0.6667, 0.2319], ["Ga", 0.8333, 0.1667, 0.2319], ["N", 0.1667, 0.6667, 0.2462], ["N", 0.3333, 1.0, 0.2462], ["N", 0.1667, 0.1667, 0.2462], ["N", 0.3333, 0.5, 0.2462], ["N", 0.5, 0.8333, 0.2462], ["N", 0.5, 0.3333, 0.2462], ["N", 0.6667, 0.6667, 0.2462], ["N", 0.8333, 1.0, 0.2462], ["N", 0.6667, 0.1667, 0.2462], ["N", 0.8333, 0.5, 0.2462], ["N", 0.0, 0.8333, 0.2462], ["N", 1.0, 0.3333, 0.2462], ["H", 0.3333, 1.0, 0.2689], ["H", 0.1667, 0.1667, 0.2689], ["H", 0.3333, 0.5, 0.2689], ["H", 0.5, 0.8333, 0.2689], ["H", 0.6667, 0.6667, 0.2689], ["H", 0.6667, 0.1667, 0.2689], ["H", 0.8333, 0.5, 0.2689], ["H", 0.0, 0.8333, 0.2689], ["H", 1.0, 0.3333, 0.2689], ["O", 0.1855, 0.3837, 0.9592], ["O", 0.739, 0.519, 0.9077], ["O", 0.7899, 0.1239, 0.6669], ["O", 0.8974, 0.2101, 0.8829], ["O", 0.4193, 0.1037, 0.7418], ["O", 0.7398, 0.8302, 0.863], ["O", 0.9727, 0.4457, 0.9031], ["Zr", 0.4931, 0.7079, 0.6947], ["O", 0.8807, 0.6796, 0.6728], ["O", 0.0771, 0.8579, 0.8065], ["O", 0.1288, 0.6789, 0.9223], ["O", 0.7538, 0.9246, 0.8125], ["Zr", 0.4342, 0.939, 0.826], ["O", 0.8034, 0.3569, 0.8589], ["O", 0.8449, 0.8614, 0.7681], ["O", 0.3073, 0.5041, 0.7023], ["O", 0.2164, 0.4194, 0.8941], ["O", 0.3505, 0.7147, 0.6684], ["O", 0.7034, 0.4254, 0.7988], ["Zr", 0.8, 0.0355, 0.8556], ["O", 0.0473, 0.3662, 0.7811], ["Zr", 0.7909, 0.6841, 0.8791], ["P", 0.5409, 0.5497, 0.7621], ["O", 0.1306, 0.3189, 0.6668], ["O", 0.7408, 0.7681, 0.7033], ["Zr", 0.5765, 0.692, 0.8342], ["P", 0.7899, 0.9535, 0.7791], ["O", 0.3578, 0.8847, 0.9172], ["O", 0.6589, 0.575, 0.8492], ["P", 0.0902, 0.866, 0.8399], ["P", 0.7775, 0.4977, 0.7698], ["O", 0.4004, 0.5377, 0.8555], ["O", 0.6817, 0.547, 0.7541], ["O", 0.8781, 0.6782, 0.9652], ["P", 0.5574, 0.6688, 0.9392], ["O", 0.2931, 0.7052, 0.9604], ["Zr", 0.3299, 0.2195, 0.7415], ["O", 0.9238, 0.6234, 0.7722], ["P", 0.0298, 0.9479, 0.9211], ["O", 0.0532, 0.3637, 0.7152], ["O", 0.9805, 0.5195, 0.6633], ["O", 0.9397, 0.9973, 0.9034], ["Zr", 0.0378, 0.8726, 0.7614], ["O", 0.5391, 0.0409, 0.9607], ["Zr", 0.0097, 0.4704, 0.7437], ["O", 0.7278, 0.2571, 0.9101], ["Zr", 0.3011, 0.1086, 0.8716], ["O", 0.2026, 0.8727, 0.9609], ["O", 0.9167, 0.1105, 0.7756], ["Zr", 0.5531, 0.0639, 0.9188], ["O", 0.4277, 0.3965, 0.7671], ["O", 0.2406, 0.8927, 0.8496], ["O", 0.399, 0.2455, 0.9601], ["P", 0.9418, 0.2355, 0.7974], ["O", 0.5442, 0.084, 0.7928], ["O", 0.326, 0.8069, 0.7921], ["O", 0.4584, 0.1442, 0.8426], ["Zr", 0.6599, 0.2514, 0.8244], ["P", 0.2806, 0.7703, 0.7595], ["P", 0.8514, 0.3178, 0.888], ["O", 0.5177, 0.6255, 0.7375], ["O", 0.669, 0.9813, 0.9032], ["P", 0.5021, 0.3366, 0.6775], ["O", 0.9722, 0.7366, 0.8548], ["O", 0.0024, 0.4842, 0.9609], ["O", 0.6397, 0.3489, 0.6656], ["O", 0.5322, 0.0494, 0.6655], ["Zr", 0.1713, 0.5009, 0.9303], ["O", 0.4972, 0.3384, 0.711], ["O", 0.0142, 0.618, 0.7126], ["O", 0.1985, 0.2485, 0.7138], ["P", 0.6548, 0.0686, 0.6853], ["O", 0.099, 0.0002, 0.8524], ["O", 0.4503, 0.4336, 0.9014], ["O", 0.8336, 0.1212, 0.9598], ["O", 0.6507, 0.0758, 0.8464], ["O", 0.8076, 0.242, 0.7988], ["P", 0.0129, 0.6519, 0.6801], ["O", 0.1818, 0.0346, 0.9129], ["O", 0.4599, 0.1768, 0.9039], ["O", 0.289, 0.2782, 0.8631], ["P", 0.1798, 0.3631, 0.699], ["O", 0.5909, 0.7306, 0.6577], ["P", 0.8825, 0.8212, 0.6914], ["O", 0.7956, 0.3938, 0.75], ["O", 0.3724, 0.2001, 0.6661], ["O", 0.6218, 0.8026, 0.9616], ["O", 0.1626, 0.0711, 0.7624], ["O", 0.9673, 0.7923, 0.9141], ["Zr", 0.5409, 0.3566, 0.9304], ["O", 0.9891, 0.9703, 0.9542], ["O", 0.4938, 0.4645, 0.6659], ["O", 0.6775, 0.1667, 0.7119], ["Zr", 0.8989, 0.5653, 0.9363], ["O", 0.9348, 0.9317, 0.6666], ["O", 0.5643, 0.6269, 0.7917], ["Zr", 0.7874, 0.967, 0.9338], ["O", 0.6816, 0.7289, 0.9177], ["O", 0.4816, 0.8052, 0.8408], ["P", 0.341, 0.4213, 0.8785], ["O", 0.1876, 0.828, 0.7507], ["O", 0.4195, 0.6355, 0.9267], ["P", 0.2495, 0.7944, 0.9401], ["O", 0.671, 0.9482, 0.7621], ["O", 0.6093, 0.9289, 0.7012], ["O", 0.9694, 0.193, 0.8277], ["O", 0.9938, 0.859, 0.7151], ["O", 0.1367, 0.786, 0.6681], ["O", 0.4094, 0.8334, 0.7392], ["Zr", 0.5547, 0.0436, 0.747], ["O", 0.7008, 0.3901, 0.9594], ["O", 0.2028, 0.6118, 0.756], ["O", 0.5468, 0.5445, 0.9582]]}, "structure_after_r2scan": {"lattice_angstrom": [[9.567, 5.524, 0.0], [-9.567, 5.524, 0.0], [0.0, 0.0, 44.803]], "sites_fractional": [["Ga", 0.9993, 0.4957, 0.6226], ["Ga", 0.1661, 0.8251, 0.6269], ["Ga", 0.9866, 0.9868, 0.6273], ["Ga", 0.1633, 0.3308, 0.6259], ["Ga", 0.3376, 0.671, 0.6288], ["Ga", 0.3318, 0.1662, 0.6251], ["Ga", 0.5013, 0.5117, 0.6285], ["Ga", 0.6571, 0.8197, 0.6249], ["Ga", 0.4992, 0.0007, 0.6254], ["Ga", 0.6575, 0.3318, 0.6256], ["Ga", 0.8355, 0.6623, 0.6233], ["Ga", 0.8243, 0.1616, 0.627], ["N", 0.1672, 0.6634, 0.6112], ["N", 0.3283, 0.9951, 0.6129], ["N", 0.1572, 0.1575, 0.6138], ["N", 0.3287, 0.4988, 0.6129], ["N", 0.4988, 0.8366, 0.6108], ["N", 0.4946, 0.3352, 0.6107], ["N", 0.6746, 0.6621, 0.6096], ["N", 0.8255, 0.9944, 0.6129], ["N", 0.6643, 0.1694, 0.6114], ["N", 0.8293, 0.4944, 0.6113], ["N", 0.0022, 0.8303, 0.6122], ["N", 0.9932, 0.3253, 0.6119], ["Ga", 0.1684, 0.6671, 0.5683], ["Ga", 0.3328, 0.999, 0.5688], ["Ga", 0.1654, 0.1654, 0.5691], ["Ga", 0.3334, 0.5006, 0.5693], ["Ga", 0.4991, 0.8335, 0.5682], ["Ga", 0.4998, 0.3346, 0.5683], ["Ga", 0.6669, 0.6652, 0.5673], ["Ga", 0.8319, 0.9993, 0.5689], ["Ga", 0.6665, 0.1673, 0.5683], ["Ga", 0.8317, 0.4988, 0.5678], ["Ga", 0.0009, 0.8334, 0.5683], ["Ga", 0.9988, 0.3316, 0.5683], ["N", 0.0, 0.5, 0.554], ["N", 0.1667, 0.8333, 0.554], ["N", 0.0, 0.0, 0.554], ["N", 0.1667, 0.3333, 0.554], ["N", 0.3333, 0.6667, 0.554], ["N", 0.3333, 0.1667, 0.554], ["N", 0.5, 0.5, 0.554], ["N", 0.6667, 0.8333, 0.554], ["N", 0.5, 0.0, 0.554], ["N", 0.6667, 0.3333, 0.554], ["N", 0.8333, 0.6667, 0.554], ["N", 0.8333, 0.1667, 0.554], ["Ga", 0.0, 0.5, 0.5103], ["Ga", 0.1667, 0.8333, 0.5103], ["Ga", 0.0, 0.0, 0.5103], ["Ga", 0.1667, 0.3333, 0.5103], ["Ga", 0.3333, 0.6667, 0.5103], ["Ga", 0.3333, 0.1667, 0.5103], ["Ga", 0.5, 0.5, 0.5103], ["Ga", 0.6667, 0.8333, 0.5103], ["Ga", 0.5, 0.0, 0.5103], ["Ga", 0.6667, 0.3333, 0.5103], ["Ga", 0.8333, 0.6667, 0.5103], ["Ga", 0.8333, 0.1667, 0.5103], ["N", 0.1667, 0.6667, 0.496], ["N", 0.3333, 1.0, 0.496], ["N", 0.1667, 0.1667, 0.496], ["N", 0.3333, 0.5, 0.496], ["N", 0.5, 0.8333, 0.496], ["N", 0.5, 0.3333, 0.496], ["N", 0.6667, 0.6667, 0.496], ["N", 0.8333, 1.0, 0.496], ["N", 0.6667, 0.1667, 0.496], ["N", 0.8333, 0.5, 0.496], ["N", 0.0, 0.8333, 0.496], ["N", 1.0, 0.3333, 0.496], ["Ga", 0.1667, 0.6667, 0.4523], ["Ga", 0.3333, 1.0, 0.4523], ["Ga", 0.1667, 0.1667, 0.4523], ["Ga", 0.3333, 0.5, 0.4523], ["Ga", 0.5, 0.8333, 0.4523], ["Ga", 0.5, 0.3333, 0.4523], ["Ga", 0.6667, 0.6667, 0.4523], ["Ga", 0.8333, 1.0, 0.4523], ["Ga", 0.6667, 0.1667, 0.4523], ["Ga", 0.8333, 0.5, 0.4523], ["Ga", 0.0, 0.8333, 0.4523], ["Ga", 1.0, 0.3333, 0.4523], ["N", 0.0, 0.5, 0.4381], ["N", 0.1667, 0.8333, 0.4381], ["N", 0.0, 0.0, 0.4381], ["N", 0.1667, 0.3333, 0.4381], ["N", 0.3333, 0.6667, 0.4381], ["N", 0.3333, 0.1667, 0.4381], ["N", 0.5, 0.5, 0.4381], ["N", 0.6667, 0.8333, 0.4381], ["N", 0.5, 0.0, 0.4381], ["N", 0.6667, 0.3333, 0.4381], ["N", 0.8333, 0.6667, 0.4381], ["N", 0.8333, 0.1667, 0.4381], ["Ga", 0.0, 0.5, 0.3944], ["Ga", 0.1667, 0.8333, 0.3944], ["Ga", 0.0, 0.0, 0.3944], ["Ga", 0.1667, 0.3333, 0.3944], ["Ga", 0.3333, 0.6667, 0.3944], ["Ga", 0.3333, 0.1667, 0.3944], ["Ga", 0.5, 0.5, 0.3944], ["Ga", 0.6667, 0.8333, 0.3944], ["Ga", 0.5, 0.0, 0.3944], ["Ga", 0.6667, 0.3333, 0.3944], ["Ga", 0.8333, 0.6667, 0.3944], ["Ga", 0.8333, 0.1667, 0.3944], ["N", 0.1667, 0.6667, 0.3801], ["N", 0.3333, 1.0, 0.3801], ["N", 0.1667, 0.1667, 0.3801], ["N", 0.3333, 0.5, 0.3801], ["N", 0.5, 0.8333, 0.3801], ["N", 0.5, 0.3333, 0.3801], ["N", 0.6667, 0.6667, 0.3801], ["N", 0.8333, 1.0, 0.3801], ["N", 0.6667, 0.1667, 0.3801], ["N", 0.8333, 0.5, 0.3801], ["N", 0.0, 0.8333, 0.3801], ["N", 1.0, 0.3333, 0.3801], ["H", 0.3333, 1.0, 0.3573], ["H", 0.1667, 0.1667, 0.3573], ["H", 0.3333, 0.5, 0.3573], ["H", 0.5, 0.8333, 0.3573], ["H", 0.6667, 0.6667, 0.3573], ["H", 0.6667, 0.1667, 0.3573], ["H", 0.8333, 0.5, 0.3573], ["H", 0.0, 0.8333, 0.3573], ["H", 1.0, 0.3333, 0.3573], ["Ga", 0.9998, 0.4968, 0.0015], ["Ga", 0.1708, 0.8393, 0.0022], ["Ga", 0.0029, 0.9981, 0.9981], ["Ga", 0.1691, 0.338, 0.9988], ["Ga", 0.3306, 0.6746, 0.0011], ["Ga", 0.3435, 0.1769, 0.9976], ["Ga", 0.5054, 0.5038, 0.0005], ["Ga", 0.6617, 0.8295, 0.0035], ["Ga", 0.5068, 0.0102, 0.9997], ["Ga", 0.6743, 0.3426, 0.9992], ["Ga", 0.8399, 0.6688, 0.0036], ["Ga", 0.8362, 0.1664, 0.9988], ["N", 0.1646, 0.6689, 0.0155], ["N", 0.3396, 0.0088, 0.014], ["N", 0.1693, 0.1686, 0.0115], ["N", 0.3387, 0.5084, 0.0131], ["N", 0.4988, 0.8386, 0.0147], ["N", 0.5067, 0.3408, 0.0149], ["N", 0.6699, 0.668, 0.0154], ["N", 0.835, 0.9959, 0.0136], ["N", 0.6742, 0.1744, 0.0138], ["N", 0.8378, 0.5011, 0.0165], ["N", 0.0069, 0.841, 0.0155], ["N", 0.0015, 0.33, 0.0148], ["Ga", 0.1656, 0.6666, 0.0586], ["Ga", 0.335, 0.0023, 0.0576], ["Ga", 0.1672, 0.1667, 0.0566], ["Ga", 0.334, 0.5009, 0.0575], ["Ga", 0.4991, 0.8344, 0.0584], ["Ga", 0.5012, 0.3341, 0.0578], ["Ga", 0.6667, 0.666, 0.0587], ["Ga", 0.8347, 0.0003, 0.0576], ["Ga", 0.6683, 0.1685, 0.0574], ["Ga", 0.8334, 0.4989, 0.0588], ["Ga", 0.0013, 0.8352, 0.0585], ["Ga", 0.9999, 0.3324, 0.0578], ["N", 0.0, 0.5, 0.0723], ["N", 0.1667, 0.8333, 0.0723], ["N", 0.0, 0.0, 0.0723], ["N", 0.1667, 0.3333, 0.0723], ["N", 0.3333, 0.6667, 0.0723], ["N", 0.3333, 0.1667, 0.0723], ["N", 0.5, 0.5, 0.0723], ["N", 0.6667, 0.8333, 0.0723], ["N", 0.5, 0.0, 0.0723], ["N", 0.6667, 0.3333, 0.0723], ["N", 0.8333, 0.6667, 0.0723], ["N", 0.8333, 0.1667, 0.0723], ["Ga", 0.0, 0.5, 0.1159], ["Ga", 0.1667, 0.8333, 0.1159], ["Ga", 0.0, 0.0, 0.1159], ["Ga", 0.1667, 0.3333, 0.1159], ["Ga", 0.3333, 0.6667, 0.1159], ["Ga", 0.3333, 0.1667, 0.1159], ["Ga", 0.5, 0.5, 0.1159], ["Ga", 0.6667, 0.8333, 0.1159], ["Ga", 0.5, 0.0, 0.1159], ["Ga", 0.6667, 0.3333, 0.1159], ["Ga", 0.8333, 0.6667, 0.1159], ["Ga", 0.8333, 0.1667, 0.1159], ["N", 0.1667, 0.6667, 0.1302], ["N", 0.3333, 1.0, 0.1302], ["N", 0.1667, 0.1667, 0.1302], ["N", 0.3333, 0.5, 0.1302], ["N", 0.5, 0.8333, 0.1302], ["N", 0.5, 0.3333, 0.1302], ["N", 0.6667, 0.6667, 0.1302], ["N", 0.8333, 1.0, 0.1302], ["N", 0.6667, 0.1667, 0.1302], ["N", 0.8333, 0.5, 0.1302], ["N", 0.0, 0.8333, 0.1302], ["N", 1.0, 0.3333, 0.1302], ["Ga", 0.1667, 0.6667, 0.1739], ["Ga", 0.3333, 1.0, 0.1739], ["Ga", 0.1667, 0.1667, 0.1739], ["Ga", 0.3333, 0.5, 0.1739], ["Ga", 0.5, 0.8333, 0.1739], ["Ga", 0.5, 0.3333, 0.1739], ["Ga", 0.6667, 0.6667, 0.1739], ["Ga", 0.8333, 1.0, 0.1739], ["Ga", 0.6667, 0.1667, 0.1739], ["Ga", 0.8333, 0.5, 0.1739], ["Ga", 0.0, 0.8333, 0.1739], ["Ga", 1.0, 0.3333, 0.1739], ["N", 0.0, 0.5, 0.1882], ["N", 0.1667, 0.8333, 0.1882], ["N", 0.0, 0.0, 0.1882], ["N", 0.1667, 0.3333, 0.1882], ["N", 0.3333, 0.6667, 0.1882], ["N", 0.3333, 0.1667, 0.1882], ["N", 0.5, 0.5, 0.1882], ["N", 0.6667, 0.8333, 0.1882], ["N", 0.5, 0.0, 0.1882], ["N", 0.6667, 0.3333, 0.1882], ["N", 0.8333, 0.6667, 0.1882], ["N", 0.8333, 0.1667, 0.1882], ["Ga", 0.0, 0.5, 0.2319], ["Ga", 0.1667, 0.8333, 0.2319], ["Ga", 0.0, 0.0, 0.2319], ["Ga", 0.1667, 0.3333, 0.2319], ["Ga", 0.3333, 0.6667, 0.2319], ["Ga", 0.3333, 0.1667, 0.2319], ["Ga", 0.5, 0.5, 0.2319], ["Ga", 0.6667, 0.8333, 0.2319], ["Ga", 0.5, 0.0, 0.2319], ["Ga", 0.6667, 0.3333, 0.2319], ["Ga", 0.8333, 0.6667, 0.2319], ["Ga", 0.8333, 0.1667, 0.2319], ["N", 0.1667, 0.6667, 0.2462], ["N", 0.3333, 1.0, 0.2462], ["N", 0.1667, 0.1667, 0.2462], ["N", 0.3333, 0.5, 0.2462], ["N", 0.5, 0.8333, 0.2462], ["N", 0.5, 0.3333, 0.2462], ["N", 0.6667, 0.6667, 0.2462], ["N", 0.8333, 1.0, 0.2462], ["N", 0.6667, 0.1667, 0.2462], ["N", 0.8333, 0.5, 0.2462], ["N", 0.0, 0.8333, 0.2462], ["N", 1.0, 0.3333, 0.2462], ["H", 0.3333, 1.0, 0.2689], ["H", 0.1667, 0.1667, 0.2689], ["H", 0.3333, 0.5, 0.2689], ["H", 0.5, 0.8333, 0.2689], ["H", 0.6667, 0.6667, 0.2689], ["H", 0.6667, 0.1667, 0.2689], ["H", 0.8333, 0.5, 0.2689], ["H", 0.0, 0.8333, 0.2689], ["H", 1.0, 0.3333, 0.2689], ["O", 0.18, 0.3762, 0.9592], ["O", 0.7307, 0.5119, 0.9074], ["O", 0.7841, 0.1349, 0.6679], ["O", 0.8863, 0.2074, 0.879], ["O", 0.3961, 0.0937, 0.748], ["O", 0.727, 0.8205, 0.8615], ["O", 0.9633, 0.4367, 0.9034], ["Zr", 0.476, 0.6891, 0.6936], ["O", 0.8719, 0.6619, 0.6721], ["O", 0.0688, 0.8556, 0.8055], ["O", 0.1201, 0.6707, 0.9225], ["O", 0.7096, 0.9102, 0.8116], ["Zr", 0.4269, 0.9347, 0.8252], ["O", 0.7796, 0.3539, 0.8622], ["O", 0.8276, 0.8666, 0.7691], ["O", 0.285, 0.4919, 0.7028], ["O", 0.2023, 0.405, 0.8948], ["O", 0.3367, 0.7026, 0.6684], ["O", 0.6807, 0.415, 0.7984], ["Zr", 0.7835, 0.0247, 0.8544], ["O", 0.035, 0.3403, 0.7785], ["Zr", 0.78, 0.6756, 0.8782], ["P", 0.5188, 0.5364, 0.762], ["O", 0.1168, 0.3103, 0.6656], ["O", 0.7056, 0.7188, 0.699], ["Zr", 0.5564, 0.6789, 0.8342], ["P", 0.7457, 0.9361, 0.7781], ["O", 0.3483, 0.8747, 0.9166], ["O", 0.6411, 0.5638, 0.8498], ["P", 0.0788, 0.8559, 0.8389], ["P", 0.7581, 0.4915, 0.77], ["O", 0.3831, 0.5234, 0.8558], ["O", 0.6529, 0.5234, 0.7525], ["O", 0.8745, 0.6741, 0.9648], ["P", 0.5505, 0.6611, 0.9389], ["O", 0.2871, 0.6977, 0.9601], ["Zr", 0.3058, 0.2072, 0.7423], ["O", 0.8927, 0.6275, 0.7738], ["P", 0.0216, 0.9399, 0.9207], ["O", 0.0318, 0.3462, 0.7141], ["O", 0.9818, 0.5117, 0.6631], ["O", 0.9321, 0.9906, 0.9032], ["Zr", 0.0101, 0.8611, 0.761], ["O", 0.5353, 0.0322, 0.9596], ["Zr", 0.0014, 0.4574, 0.7435], ["O", 0.7232, 0.2448, 0.9122], ["Zr", 0.2891, 0.0969, 0.8712], ["O", 0.1982, 0.8667, 0.9608], ["O", 0.8414, 0.1014, 0.7731], ["Zr", 0.545, 0.0516, 0.9175], ["O", 0.3999, 0.3858, 0.7672], ["O", 0.2286, 0.8799, 0.8481], ["O", 0.3948, 0.2349, 0.9595], ["P", 0.9231, 0.2236, 0.7972], ["O", 0.5628, 0.0899, 0.7945], ["O", 0.3434, 0.8408, 0.7842], ["O", 0.4411, 0.1343, 0.8409], ["Zr", 0.6488, 0.2532, 0.8263], ["P", 0.2646, 0.7705, 0.7549], ["P", 0.8396, 0.3104, 0.8884], ["O", 0.4955, 0.6142, 0.738], ["O", 0.6666, 0.974, 0.9028], ["P", 0.4846, 0.3151, 0.6783], ["O", 0.958, 0.7247, 0.8528], ["O", 0.9946, 0.4762, 0.9611], ["O", 0.6267, 0.3372, 0.6666], ["O", 0.5214, 0.0332, 0.666], ["Zr", 0.1623, 0.4922, 0.9307], ["O", 0.4754, 0.3092, 0.7118], ["O", 0.005, 0.6063, 0.7126], ["O", 0.1809, 0.2344, 0.712], ["P", 0.645, 0.0493, 0.6849], ["O", 0.0868, 0.9873, 0.8528], ["O", 0.4373, 0.4199, 0.9013], ["O", 0.8326, 0.1173, 0.9597], ["O", 0.6294, 0.0644, 0.8485], ["O", 0.8273, 0.2759, 0.8081], ["P", 0.0079, 0.6415, 0.68], ["O", 0.1742, 0.027, 0.913], ["O", 0.4551, 0.168, 0.9025], ["O", 0.2734, 0.2648, 0.8632], ["P", 0.1612, 0.3495, 0.6981], ["O", 0.5512, 0.6871, 0.6531], ["P", 0.8533, 0.7905, 0.6897], ["O", 0.7925, 0.3942, 0.7514], ["O", 0.3605, 0.1776, 0.6658], ["O", 0.6148, 0.7946, 0.9614], ["O", 0.131, 0.0604, 0.7609], ["O", 0.9594, 0.7853, 0.913], ["Zr", 0.5338, 0.3465, 0.9295], ["O", 0.9817, 0.9619, 0.954], ["O", 0.467, 0.4382, 0.6674], ["O", 0.6495, 0.1235, 0.7145], ["Zr", 0.8897, 0.5566, 0.9362], ["O", 0.8973, 0.9001, 0.6648], ["O", 0.5516, 0.6139, 0.7918], ["Zr", 0.7824, 0.9609, 0.9342], ["O", 0.6732, 0.7209, 0.9171], ["O", 0.4539, 0.787, 0.8396], ["P", 0.3261, 0.4074, 0.8788], ["O", 0.1617, 0.8185, 0.7484], ["O", 0.4126, 0.6274, 0.9262], ["P", 0.242, 0.7862, 0.94], ["O", 0.6191, 0.8983, 0.7597], ["O", 0.6197, 0.9045, 0.6928], ["O", 0.9534, 0.1542, 0.8232], ["O", 0.9585, 0.8391, 0.7149], ["O", 0.1281, 0.7791, 0.6684], ["O", 0.3804, 0.825, 0.7312], ["Zr", 0.5254, 0.026, 0.7506], ["O", 0.6955, 0.3866, 0.9592], ["O", 0.1882, 0.611, 0.7579], ["O", 0.5397, 0.5366, 0.9577]]}, "definitions": "The barrier for holes is the channel's valence edge less the insulator's, and that for electrons is the insulator's conduction edge less the channel's. By our own rule, the glass's valence edge passes over one filled level for every 20 anions, which in oxides usually puts it 0.2 to 0.7 eV under the highest, and with nitrogen can put it further. Its conduction edge passes over up to as many empty levels that are spread over fewer than ten atoms.", "run_times": ["r²SCAN and HSE06 on the channel's crystal (4 atoms): 11 s on 16 vCPUs (Intel Xeon).", "melt, quench and vibrations of the glass with PET-MAD, 6 runs (104 atoms): 822 to 900 s each on 4 vCPUs (Intel Xeon).", "r²SCAN relaxation of the glass in the DFT code, 6 runs (104 atoms): 122 to 902 s each on 16 vCPUs (AMD EPYC, Intel Xeon).", "levels of the glass in the DFT code, once with HSE06 and twice with dielectric-dependent PBE0, 6 runs (104 atoms): 188 to 591 s each on 16 vCPUs (AMD EPYC, Intel Xeon).", "melt and quench of the insulator on the channel with PET-MAD, 10 runs (281 atoms): 663 to 1,721 s each on 16 vCPUs (AMD EPYC, Intel Xeon).", "r²SCAN relaxation of the stack in the DFT code, 10 runs (371 atoms): 342 to 824 s each on 16 vCPUs (AMD EPYC, Intel Xeon)."]}